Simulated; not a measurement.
{"material": "Li2Pd3B", "space_group": "P4_332 (212)", "method": "Plane-wave PAW DFT in our DFT code, on a perfect, fully ordered crystal, which may really be disordered, or stable only at another pressure or temperature. The main method, r²SCAN, relaxed it at 0 K within its space group, and searched its primitive cell for a lower electronic or magnetic state. Its Fermi surface is in r²SCAN, PBEsol, LAK (the meta-GGA of Lebeda, Aschebrock and Kümmel), HSE06 and r²SCAN with spin–orbit coupling, all from that structure and any moments, with no further search. Spin–orbit coupling is left out unless it's named. The interpolated bands were cut into sheets at a row of energies, for a thermal mean at 295 K, and Chambers's formula was summed over the electrons' semiclassical orbits on them, without magnetic breakdown. Except in any section on phonons, the scattering isn't calculated. Every state is assumed to have either the same mean free path λ or the same relaxation time, whose size then cancels from the weak-field Hall coefficient. In r²SCAN with spin–orbit coupling the sheets are the program's coarser ones, since the run with the usual ones failed. The Hall tensors for assumed scattering in r²SCAN with spin–orbit coupling, at 295 K, and any bands' parts of them, come instead from further runs, in which our own code summed the weak-field limit of Chambers's formula over the sheets' triangles, with no orbits. Those sheets were cut at the usual accuracy, though in r²SCAN with spin–orbit coupling without the program's optional refinement.", "definitions": "The Hall tensor R is that of E = (R B) × J, and is negative for electrons. Its mean is a third of its trace. The Hall density is 1/|eR|, from that mean, and counts the carriers only for a single round pocket. ρλ is the resistivity times an equal path, and its mean is that of the mean conductivity. The Hall mobility is the size of the mean R over the mean resistivity, so in an anisotropic metal it mixes directions. It's left out where the anisotropy is extreme, or puts it above the mobility for every choice of axes. The ballistic conductance is per area of the named plane. x lies along a, y in the plane of a and b, and z at right angles to both.", "tests": "Our tests, as shares of a Hall tensor's largest component (or of 0.5e-10 m³/C, if that is more), for assumed scattering: in the main method, finer meshes and sheets moved about 4,000 metals' tensors at 0 K by a median 0.3%, about one in 100 by over 10%, and the worst by 56%. Our own sum over the triangles stands in for the orbits where the usual sheets failed, where ρλ differs over tenfold between directions, or where the tensors at 0 and 295 K lie very far apart. In PBEsol, VASP with BoltzTraP2 repeated 131 cells of up to 8 atoms within a median 2.5% for equal paths and 5% for equal times, though a tenth were over about 20% off, and the worst 73%. The finer settings moved the mean transverse magnetoresistance at 100 T nm by a median 0.3% of itself and up to 20%, where it's over 0.001%. HSE06's k-mesh is twice as coarse as the others', and neither it nor the phonons' meshes were tested.", "lab_check": "Our Hall coefficients missed their lab check, which was fixed beforehand for equal paths. In 15 nonmagnetic compounds at room temperature, two of them silicides and none an aluminide, the main method's differed from the measured ones by a median 59%, with one sign wrong, and 5 of 14 elements' signs were wrong too. For equal times the compounds' differed by 57%, with no sign wrong. With the phonons' own scattering they differed by 39%, with no sign wrong, in the 14 that gave a value. Most of the measurements are of films or were read off figures, and three doubtful ones were left out. Other studies of three of our worst misses, which we looked for only afterwards, differ from those used by up to tenfold and lie nearer to ours, so these figures may overstate our errors up to twofold.", "doubts": ["Some of these results are doubtful; see the notes after them."], "with_the_phonons'_scattering": "Its phonons weren't calculated, so its stability is unchecked too.", "Hall_coefficient_at_295_K_for_assumed_scattering_1e-10_m3_C": {"r²SCAN": {"equal_mean_free_paths": -6.42, "equal_relaxation_times": -17.3}, "PBEsol": {"equal_mean_free_paths": -5.47, "equal_relaxation_times": -15.2}, "LAK": {"equal_mean_free_paths": -6.7, "equal_relaxation_times": -20.1}, "HSE06": {"equal_mean_free_paths": -7.08, "equal_relaxation_times": -19.4}, "r²SCAN with spin–orbit coupling": {"equal_mean_free_paths": -6.66, "equal_relaxation_times": -17.6}}, "its_mean_for_equal_paths": {"sign": "All 5 methods with a value have it negative, though they share that assumption.", "range_across_methods_1e-10_m3_C": 1.61, "as_percent_of_their_mean_size": 25.0}, "from_that_mean": {"r²SCAN": {"sign": "as of electrons", "Hall_density_1e22_per_cm3": 0.971, "Hall_density_per_atom": 0.126, "Hall_mobility_for_each_nm_of_path_cm2_V_s": 2.79}, "PBEsol": {"sign": "as of electrons", "Hall_density_1e22_per_cm3": 1.14, "Hall_density_per_atom": 0.148, "Hall_mobility_for_each_nm_of_path_cm2_V_s": 2.47}, "LAK": {"sign": "as of electrons", "Hall_density_1e22_per_cm3": 0.931, "Hall_density_per_atom": 0.12, "Hall_mobility_for_each_nm_of_path_cm2_V_s": 2.8}, "HSE06": {"sign": "as of electrons", "Hall_density_1e22_per_cm3": 0.882, "Hall_density_per_atom": 0.114, "Hall_mobility_for_each_nm_of_path_cm2_V_s": 2.97}, "r²SCAN with spin–orbit coupling": {"sign": "as of electrons", "Hall_density_1e22_per_cm3": 0.937, "Hall_density_per_atom": 0.121, "Hall_mobility_for_each_nm_of_path_cm2_V_s": 2.85}}, "by_band_in_r²SCAN_for_equal_paths": {"about": "The bands near the Fermi level, upwards in energy, but for those with next to no part. Two that a screw axis sticks together on a face of the zone count as one.", "bands": [{"percent_of_the_conductivity": 47.6, "part_of_the_mean_Hall_coefficient_1e-10_m3_C": 6.91}, {"percent_of_the_conductivity": 52.4, "part_of_the_mean_Hall_coefficient_1e-10_m3_C": -13.3}]}, "magnetoresistance": {"about": "The rise of the resistivity in a field, in % and to no finer than 0.001, for equal paths. It depends only on the field times the path. A mean is over fields and currents along x, y and z. These values have no lab check.", "transverse_mean": {"r²SCAN": {"100 T nm": 3.3, "1000 T nm": 100.0}, "PBEsol": {"100 T nm": 3.5, "1000 T nm": 110.0}, "LAK": {"100 T nm": 3.2, "1000 T nm": 110.0}, "HSE06": {"100 T nm": 3.1, "1000 T nm": 100.0}, "r²SCAN with spin–orbit coupling": {"100 T nm": 3.7, "1000 T nm": 110.0}}, "longitudinal_mean": {"r²SCAN": {"100 T nm": 1.5, "1000 T nm": 21.0}, "PBEsol": {"100 T nm": 1.7, "1000 T nm": 24.0}, "LAK": {"100 T nm": 1.2, "1000 T nm": 17.0}, "HSE06": {"100 T nm": 1.2, "1000 T nm": 16.0}, "r²SCAN with spin–orbit coupling": {"100 T nm": 1.4, "1000 T nm": 18.0}}}, "Fermi_surface": {"r²SCAN": {"rho_lambda_1e-16_ohm_m2": 23.0, "mean_speed_1e5_m_s": 3.67, "ballistic_conductance_1e15_S_m2": {"(001)": 0.327, "(110)": 0.324, "(111)": 0.325}}, "PBEsol": {"rho_lambda_1e-16_ohm_m2": 22.2, "mean_speed_1e5_m_s": 3.38, "ballistic_conductance_1e15_S_m2": {"(001)": 0.339, "(110)": 0.336, "(111)": 0.336}}, "LAK": {"rho_lambda_1e-16_ohm_m2": 23.9, "mean_speed_1e5_m_s": 3.69, "ballistic_conductance_1e15_S_m2": {"(001)": 0.311, "(110)": 0.311, "(111)": 0.314}}, "HSE06": {"rho_lambda_1e-16_ohm_m2": 23.8, "mean_speed_1e5_m_s": 4.31, "ballistic_conductance_1e15_S_m2": {"(001)": 0.314, "(110)": 0.313, "(111)": 0.315}}, "r²SCAN with spin–orbit coupling": {"rho_lambda_1e-16_ohm_m2": 23.3, "mean_speed_1e5_m_s": 3.59, "ballistic_conductance_1e15_S_m2": {"(001)": 0.321, "(110)": 0.319, "(111)": 0.321}}}, "at_0_K": {"Hall_coefficient_1e-10_m3_C": {"r²SCAN": {"equal_mean_free_paths": -4.09, "equal_relaxation_times": -16.2}}, "largest_change_of_a_component_with_finer_meshes_and_sheets_in_r²SCAN": {"equal_mean_free_paths": {"1e-10_m3_C": 0.008, "percent_of_the_largest_component": 0.2}, "equal_relaxation_times": {"1e-10_m3_C": 0.031, "percent_of_the_largest_component": 0.2}}}, "copper_calculated_likewise": {"Hall_coefficient_at_295_K_1e-10_m3_C": {"with_the_phonons'_scattering": {"r²SCAN": -0.399, "PBEsol": -0.389, "RPBE": -0.477}, "equal_mean_free_paths": {"r²SCAN": -0.357, "PBEsol": -0.358, "LAK": -0.35, "HSE06": -0.375}, "equal_relaxation_times": {"r²SCAN": -0.452, "PBEsol": -0.453, "LAK": -0.444, "HSE06": -0.472}}, "transverse_magnetoresistance_at_100_T_nm_percent": {"r²SCAN": 0.027, "PBEsol": 0.027, "LAK": 0.027, "HSE06": 0.028}}, "structure_in_r²SCAN": {"conventional_cell": {"lengths_A": [6.7712, 6.7712, 6.7712], "angles_deg": [90.0, 90.0, 90.0]}, "primitive_vectors_A": [[6.7712, 0.0, 0.0], [0.0, 6.7712, 0.0], [0.0, 0.0, 6.7712]], "fractional_sites": [["Li", 0.4454, 0.4454, 0.4454], ["Li", 0.0546, 0.5546, 0.9454], ["Li", 0.5546, 0.9454, 0.0546], ["Li", 0.9454, 0.0546, 0.5546], ["Li", 0.6954, 0.1954, 0.3046], ["Li", 0.8046, 0.8046, 0.8046], ["Li", 0.1954, 0.3046, 0.6954], ["Li", 0.3046, 0.6954, 0.1954], ["Pd", 0.125, 0.6941, 0.5559], ["Pd", 0.375, 0.3059, 0.0559], ["Pd", 0.875, 0.1941, 0.9441], ["Pd", 0.625, 0.8059, 0.4441], ["Pd", 0.5559, 0.125, 0.6941], ["Pd", 0.0559, 0.375, 0.3059], ["Pd", 0.9441, 0.875, 0.1941], ["Pd", 0.4441, 0.625, 0.8059], ["Pd", 0.6941, 0.5559, 0.125], ["Pd", 0.3059, 0.0559, 0.375], ["Pd", 0.1941, 0.9441, 0.875], ["Pd", 0.8059, 0.4441, 0.625], ["B", 0.125, 0.125, 0.125], ["B", 0.375, 0.875, 0.625], ["B", 0.875, 0.625, 0.375], ["B", 0.625, 0.375, 0.875]]}, "notes_on_the_results": {"doubts": ["In HSE06 the program warned of a possible lower state, with a gap or unpaired spins, though true metals can get that warning too. None was searched for."]}, "run_times": ["r²SCAN relaxation of the crystal, with a search for lower electronic states, in our DFT code (24 atoms): 208 s on 32 vCPUs (Intel Xeon).", "r²SCAN Fermi sheets at 295 K, with their orbits in a magnetic field, in our DFT code (24 atoms): 301 s on 16 vCPUs (Intel Xeon).", "r²SCAN Fermi sheets at 0 K, with their orbits in a magnetic field, in our DFT code, 2 runs (24 atoms): 50 to 54 s each on 16 vCPUs (AMD EPYC, Intel Xeon).", "PBEsol Fermi sheets at 295 K, with their orbits in a magnetic field, in our DFT code (24 atoms): 127 s on 16 vCPUs (AMD EPYC).", "LAK Fermi sheets at 295 K, with their orbits in a magnetic field, in our DFT code (24 atoms): 174 s on 16 vCPUs (Intel Xeon).", "HSE06 Fermi sheets at 295 K, with their orbits in a magnetic field, in our DFT code (24 atoms): 488 s on 16 vCPUs (Intel Xeon).", "r²SCAN with spin–orbit coupling Fermi sheets at 295 K, with their orbits in a magnetic field, in our DFT code, in which at least one calculation stopped for want of memory: 375 s on 16 vCPUs (Intel Xeon).", "r²SCAN with spin–orbit coupling Fermi sheets at 295 K, with their orbits in a magnetic field, in our DFT code (24 atoms): 170 s on 16 vCPUs (Intel Xeon).", "r²SCAN with spin–orbit coupling Fermi sheets at 295 K, for the sum over their triangles, in our DFT code (24 atoms): 473 s on 16 vCPUs (Intel Xeon)."]}